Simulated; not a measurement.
{"formula": "CsRbCu2F8", "space_group": "I-4", "property": "refractive index and optical absorption", "method": {"name": "r²SCAN by independent particles, moved to HSE06's gap, without excitons, local fields, phonons or spin–orbit coupling", "program": "dft"}, "notes": ["The onsets share the error of HSE06's gap. In our one test on a compound with trivalent Cu, Ag or Au, the mixed-valent AgO, HSE06's gap was a few tenths of an eV narrower than the measured one, though it often overstates other metals' gaps between d levels.", "Coordinates of k are in the reciprocal axes of the conventional cell.", "The remaining notes are on the crystal's structure and ground state.", "In our tests on oxides and fluorides of Cu or Ag that is beyond divalent, the gap in r²SCAN was typically 45 to 65% narrower than HSE06's, which may itself be too wide."], "caution": "Some of these results are doubtful; see the notes after them.", "values": {"refractive_index_at_long_wavelengths": 1.6, "electronic_permittivity": 2.55, "refractive_index_at_589_nm": 1.63, "refractive_index_at_589_nm_by_polarisation": {"across c": 1.72, "along c": 1.43}, "birefringence_at_long_wavelengths": 0.257, "birefringence_at_589_nm": 0.291, "abbe_number": 26, "onset_of_direct_absorption_at_1_per_μm_eV": 4.06, "onset_above_band_gap_eV": 0.13, "onset_of_direct_absorption_at_10_per_μm_eV": 4.82, "direct_absorption_at_589_nm_per_μm": 0, "efficiency_of_an_ideal_solar_cell_0.5_μm_thick_by_direct_absorption_percent": 0.0}, "structure": {"cell": {"a": 6.037, "c": 10.808}, "sites": [["Cs", "2a", 0, 0, 0], ["Rb", "2c", 0, 0.5, 0.25], ["Cu", "2b", 0, 0, 0.5], ["Cu", "2d", 0, 0.5, 0.75], ["F", "8g", 0.0038, 0.2897, 0.4929], ["F", "8g", 0.0791, 0.7792, 0.7526]], "relaxed_in": "r²SCAN", "starting_structure": "a calculated one from the Alexandria database"}, "ground_state": {"method": "r²SCAN", "program": "dft", "energy_above_hull_meV_per_atom": 57, "magnetic_order": "none"}, "notes_on_the_results": {"notes": ["The shift to HSE06's gap, of 2.10 eV, is probably set by d or f levels. It would then be false for the other transitions, and this spectrum far from the real one.", "Every transition is moved up by 2.10 eV, which makes the least direct gap 3.93 eV, as in HSE06. That is also its band gap.", "The transition across r²SCAN's least direct gap, at the zone-boundary point k = (0, 0, 1), is weak: its Kane energy 2|p|²/m is 0.01 eV, as a mean over polarisations (0.02 across c and 0.00 along c). That is summed over the 2 transitions within about 0.03 eV of the lowest. The first transition at that point whose mean Kane energy is 1 eV or more lies 2.27 eV higher.", "Some polarisation reaches 1 per μm at 3.99 eV, and at 4.20 eV all of them do, a spread of 0.21 eV. By axis, it is first reached at 3.99 eV across c and 4.20 eV along c.", "Up to 11 eV, the mean ε₂, smoothed by 0.1 eV, has peaks of 2.5 at 5.3 eV and 5.2 at 6.9 eV.", "The shift exceeds the gap that it corrects, so the strength of the absorption near the edge is uncertain.", "If this gap lies between the filled and the empty d levels of Cu, HSE06 may overstate it, since in pyrite it sets such levels over 1 eV farther apart than GW does (Zhang and Jiang, 2021, Front. Chem. 9, 747972). The onsets would then be too high, and the index too low.", "In hindsight, the test on AgO probably shows no error of HSE06's."], "on_the_method": {"known_error": "In our test on pyrite, in which so large a shift was set by d levels, this method put the edge of absorption over 1 eV too high."}}, "run_times": {"this_property": ["HSE06 single point with band energies (12 atoms, 4×4×4 k-mesh, bands at 1 k-point): 20 s on 16 vCPUs (Intel Xeon).", "r²SCAN single point with independent-particle optics (12 atoms, 5×5×5 k-mesh, 97 bands, k·p interpolation between the k-points): 70 s on 4 vCPUs (Intel Xeon).", "r²SCAN single point with independent-particle optics (12 atoms, 5×5×5 k-mesh, 1 k-point for the optics, 19 empty bands): 29 s on 4 vCPUs (Intel Xeon).", "Together these used 12 vCPU-minutes."]}}